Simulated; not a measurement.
{"title": "Diffusion of Ga through W₂C, by W vacancies", "series": ["Ga in conducting carbides, on a metal's site", "Guests in W₂C, on the W site"], "method": "Plane-wave PAW DFT in our DFT code, in a neutral periodic cell of the ideal crystal, of fixed size, at 0 K, with no zero-point energy or spin–orbit coupling. The learned potential PET-OMat-S 1.0 proposed starting structures, and gives none of the values. r²SCAN relaxed them with quicker settings: a 2×2×2 k-mesh, a smearing of 0.2 eV, coarser grids, larger cores for a host's late metals, and plane waves that fade out around 390 eV. r²SCAN's energies are single points at those structures, on a 6×6×6 mesh (interpolated from a coarser one) with that cutoff at 390 eV and a search for lower electronic and magnetic states, and are extrapolated from a smearing of 0.1 eV to none. PBEsol, RPBE and optB86b-vdW gave single points on the coarse mesh, with spin only where r²SCAN has moments and with those structures stretched to each one's own lattice, and take r²SCAN's correction for the mesh.", "search": "The potential found 29 forms and tried 108 paths between them. r²SCAN then made 19 relaxations, screened the saddles that could matter by single points, and made 15 climbing-image elastic bands, from bent starts. No saddle's vibrations were calculated. The search allows one vacancy, within 5.3 Å of the guest, and at most one host atom on a wrong site, so it leaves out clusters of vacancies. This is diffusion through the perfect lattice, while in a real film grain boundaries are often much faster.", "definitions": "The migration barrier is the highest saddle of the lowest path found on which the guest can travel without end, over the defect's lowest form. The pair has to travel as a whole, so the vacancy must also get round the guest, or leave it and come back. A binding energy is positive where the two attract. The activation energies are the highest saddle over the lone guest on its site, with and without the cost of making the vacancy, and hold at low temperature while few guests are paired. But where a vacancy costs less than the binding energy, most guests on these sites are paired in equilibrium, so the one with equilibrium vacancies counts from the pair, and equals the migration barrier. Clusters aren't allowed for. A guest that prefers another sort of site has to pay that difference too. A removed host atom goes to a reservoir at either of two limits. Each is where the host meets that pure element (body-centred cubic W; diamond) or, if that comes first, where the other element's vacancies cost nothing. Each method has its own limits, which are named as in r²SCAN. These are outer bounds, which ignore antisites, the host's other compounds and any that the guest would form. A relaxation volume is by how much the defect would swell the crystal at a fixed shape (which the bulk modulus also assumes), and directions are on the conventional cell's three axes.", "known_errors": "Against measurements, the main method's activation energies with equilibrium vacancies, taken at a pure element's chemical potential or midway between the two and not at these records' narrower limits, were 51% off on average (2.25 eV, and at worst 101% too high, for Mo in MoSi₂) for 10 cases in TiC, ZrC, NbC, NiAl, MoSi₂, TiSi₂, CoSi₂ and TiN, and 9 were too high. That misses our mark for the values. The other functionals erred alike. The cell's size and the search's limits explain a part. The rest, which wasn't tested, is probably that real samples are off stoichiometry, and diffuse by clusters of defects or along boundaries. So diffusion in a real film may be many decades faster. The barrier wasn't checked apart from the other terms. In tests, a final mesh 1.6 times as dense moved 9 barriers by 0.01 eV on average (0.4% of their size, and 0.03 eV at most), and 21 vacancies' formation energies by 0.03 eV on average (1.4% of their size, and 0.13 eV at most). Cells of twice the size moved 14 barriers by 0.09 eV on average (3.0% of their size, and 0.39 eV at most), and 12 vacancies' formation energies by 0.07 eV on average (2.3% of their size, and 0.29 eV at most). VASP in our DFT code's place moved 7 barriers by 0.01 eV on average (0.3% of their size, and 0.02 eV at most), and 4 vacancies' formation energies by 0.01 eV on average (0.3% of their size, and 0.02 eV at most). The search can miss a lower path or form. Of 53 routes that a test searched again, twice as hard and with other potentials, 4 ended with a saddle or a resting form over 0.1 eV lower, and 2 with one that much higher, by up to 23% of the barrier. Binding energies are less sure in proportion. The denser mesh moved 7 of them by 0.03 eV on average (9% of their size, and 0.06 eV at most), and the larger cells moved 10 by 0.04 eV (10%, and 0.14 eV at most).", "host": {"name": "W₂C", "structure": "ε-Fe₂N type, a hexagonal metal with half its octahedral holes filled", "space_group": "P-31m (162)", "r²SCAN lattice constants, Å": [5.226, 5.226, 4.745], "r²SCAN bulk modulus, GPa": 352, "supercell": "108 sites, at least 11.48 Å from their images", "formation energy, eV per atom": {"r²SCAN": -0.03, "PBEsol": -0.08, "RPBE": -0.05, "optB86b-vdW": -0.07}, "r²SCAN mean Bader charges, e": {"W": 0.89, "C": -1.78}, "r²SCAN chemical potentials, in eV from the pure elements'": {"W-rich": {"W": 0.0, "C": -0.08}, "C-rich": {"W": -0.04, "C": 0.0}}}, "values": {"migration barrier, eV": {"r²SCAN": 3.27, "PBEsol": 3.11, "RPBE": 3.14, "optB86b-vdW": 3.09}, "vacancy's formation energy, eV": {"against pure W": {"r²SCAN": 1.42, "PBEsol": 1.89, "RPBE": 1.39, "optB86b-vdW": 1.73}, "W-rich": {"r²SCAN": 1.42, "PBEsol": 1.87, "RPBE": 1.37, "optB86b-vdW": 1.7}, "C-rich": {"r²SCAN": 1.38, "PBEsol": 1.76, "RPBE": 1.31, "optB86b-vdW": 1.63}}, "activation energy with equilibrium vacancies, eV": {"W-rich": {"r²SCAN": 3.86, "PBEsol": 4.32, "RPBE": 3.78, "optB86b-vdW": 4.07}, "C-rich": {"r²SCAN": 3.82, "PBEsol": 4.22, "RPBE": 3.73, "optB86b-vdW": 3.99}}, "binding energy of the lowest pair, eV": {"r²SCAN": 0.82, "PBEsol": 0.65, "RPBE": 0.73, "optB86b-vdW": 0.72}, "activation energy at a fixed concentration of vacancies, eV": {"r²SCAN": 2.44, "PBEsol": 2.45, "RPBE": 2.41, "optB86b-vdW": 2.37}, "r²SCAN binding energy of a pair 5.17 Å apart, partly with the quicker settings, eV": -0.01, "the path's highest hop that moves the guest": {"in which": "an atom of W moves 2.79 Å and the guest moves 1.33 Å", "its top over the lowest pair, eV": {"r²SCAN": 2.75, "PBEsol": 2.86, "RPBE": 2.72, "optB86b-vdW": 2.73}}, "directions": "That barrier is for travel along [0 0 1] or any equivalent. A vacancy that goes further than 5.3 Å from the guest wasn't tried, and might open more directions at that barrier.", "migration barrier in all three dimensions (an upper bound), eV": {"r²SCAN": 3.63, "PBEsol": 3.64, "RPBE": 3.51, "optB86b-vdW": 3.52}, "agreement": "r²SCAN, PBEsol, RPBE and optB86b-vdW put the migration barrier from 3.09 to 3.27 eV, a spread of 6% of r²SCAN's value."}, "rates": {"about": "Each is log₁₀ of a rate in s⁻¹, as ν exp(−E/kT) with that functional's energy. ν is 4.6 THz, the frequency in a sine-shaped well of the limiting hop's r²SCAN height, length and mass. That leaves out the entropy and the number of equivalent hops, which can add two or more decades, and an error of 0.1 eV is 0.75 decades at 400 °C.", "one pair's passages over the highest saddle": {"100 °C": {"r²SCAN": -31.4, "PBEsol": -29.3, "RPBE": -29.8, "optB86b-vdW": -29.1}, "400 °C": {"r²SCAN": -11.8, "PBEsol": -10.6, "RPBE": -10.9, "optB86b-vdW": -10.5}, "800 °C": {"r²SCAN": -2.7, "PBEsol": -1.9, "RPBE": -2.1, "optB86b-vdW": -1.8}}}, "the lowest form, in r²SCAN": {"form": "The guest lies off the sites, 1.52 Å from the nearest. Empty sites: W (1.5 Å from the guest), W (1.5 Å from the guest).", "guest's nearest atoms' distances, Å": {"C": [1.99, 2.59], "W": [2.54, 2.54]}, "guest's Bader charge, e": 0.48, "guest's Bader volume, Å³": 13.7, "guest's moment, μB": 0.0, "relaxation volume, Å³": -1.9, "atoms around the guest (x y z from it, Å)": "C -1.73 -1.00 0.00; W 1.95 -0.99 -1.29; W 0.12 2.18 1.30; C 0.92 0.52 -2.36; C 0.91 0.54 2.38; W -0.80 -2.48 -1.10; W -2.55 0.54 1.11; W 1.81 1.99 -1.17; W 2.63 0.57 1.18; C -1.68 1.99 -2.31; C 0.89 -2.45 2.32"}, "the highest saddle, in r²SCAN": {"on a hop in which": "an atom of W moves 1.67 Å", "that atom's nearest atoms' distances, Å": {"C": [2.05, 2.1, 2.46], "Ga": [2.6]}, "guest's nearest atoms' distances, Å": {"C": [2.13, 2.18, 2.33], "W": [2.6, 2.61, 2.75]}, "guest's Bader charge, e": 0.57, "guest's Bader volume, Å³": 11.0, "guest's moment, μB": 0.0, "relaxation volume, Å³": -3.5, "atoms around the guest (x y z from it, Å)": "C 1.55 -0.26 -1.44; C -1.12 1.16 -1.47; C -1.13 -1.85 0.84; W -2.06 -1.30 -0.91; W 0.69 1.32 2.14; W 2.43 1.26 -0.25; W -0.25 2.77 -0.25; W 0.63 -1.79 2.09; W -1.98 -0.32 1.99; W 0.67 1.29 -2.58; W 2.46 -1.78 -0.26; W 0.59 -1.70 -2.58; W -2.89 1.35 -0.38; C 1.54 2.79 0.90; W -0.15 -3.39 -0.17"}, "path": {"about": "Energies here are r²SCAN's with the quicker settings, over form A, which is the lowest with the final ones. These hops can be repeated without end, and each round advances the guest by 4.75 Å along [0 0 1] on average.", "forms": {"A": {"energy, eV": 0.0, "form": "The guest lies off the sites, 1.52 Å from the nearest. Empty sites: W (1.5 Å from the guest), W (1.5 Å from the guest)."}, "B": {"energy, eV": 0.83, "form": "The guest is on a site of W, 0.25 Å from its centre. Empty site: W (3.1 Å from the guest)."}, "C": {"energy, eV": 2.87, "form": "The guest is on a site of W, 0.53 Å from its centre. Empty or shared sites: W (3.4 Å from the guest), W (3.4 Å from the guest). An atom of W (2.5 Å from the guest) lies off the sites, 2.08 Å from an atom of C."}, "D": {"energy, eV": 0.96, "form": "The guest is on a site of W, 0.36 Å from its centre. Empty site: W (3.2 Å from the guest)."}, "E": {"energy, eV": 1.12, "form": "The guest lies off the sites, 1.54 Å from the nearest. Empty sites: W (1.5 Å from the guest), W (1.5 Å from the guest)."}}, "hops": [{"from": "A", "to": "B", "in which": "an atom of W moves 2.79 Å and the guest moves 1.33 Å", "top, eV": 2.73}, {"from": "B", "to": "C", "in which": "an atom of W moves 1.73 Å", "top, eV": 3.01}, {"from": "C", "to": "D", "in which": "an atom of W moves 1.67 Å", "top, eV": 3.26}, {"from": "D", "to": "E", "in which": "the guest moves 1.8 Å", "top, eV": 1.25}, {"from": "E", "to": "D", "in which": "the guest moves 1.8 Å", "top, eV": 1.25}, {"from": "D", "to": "C", "in which": "an atom of W moves 1.67 Å", "top, eV": 3.26}, {"from": "C", "to": "B", "in which": "an atom of W moves 1.73 Å", "top, eV": 3.01}, {"from": "B", "to": "A", "in which": "an atom of W moves 2.79 Å and the guest moves 1.33 Å", "top, eV": 2.73}]}, "run_times": ["r²SCAN relaxation of the perfect supercell, in our DFT code (108 atoms): 67 s on 16 vCPUs (AMD EPYC).", "r²SCAN single points at the full cutoff, on the fine mesh with a search for lower electronic states, and on the coarse mesh, in our DFT code, 2 runs (107 to 108 atoms): 390 to 398 s each on 32 vCPUs (AMD EPYC, Intel Xeon).", "single points in PBEsol, RPBE, optB86b-vdW, in our DFT code, 2 runs (107 to 108 atoms): 149 to 164 s each on 8 vCPUs (AMD EPYC).", "relaxations of a reference crystal or molecule in each functional, in our DFT code, 8 runs (1 to 9 atoms): 4 to 217 s each on 8 vCPUs (AMD EPYC, Intel Xeon).", "a search for forms and paths with the learned potential PET-OMat-S 1.0, which only proposes structures (107 atoms): 1,939 s on 8 vCPUs (AMD EPYC).", "a stretch of the search for the lowest path, which is many r²SCAN relaxations and elastic bands, in our DFT code (107 atoms): 285 s on one H100.", "r²SCAN single points at the full cutoff, on the fine mesh with a search for lower electronic states, and on the coarse mesh, in our DFT code, 6 runs (107 to 108 atoms): 28 to 44 s each on one H100.", "single points in PBEsol, RPBE, optB86b-vdW, in our DFT code, 2 runs (107 to 108 atoms): 10 to 39 s each on one H100.", "a search for single sites' forms with the learned potential PET-OMat-S 1.0, which only proposes structures, 2 runs (107 to 108 atoms): 85 to 412 s each on 4 vCPUs (AMD EPYC).", "r²SCAN relaxations of one site, in our DFT code, 2 runs (107 to 108 atoms): 86 to 577 s each on 8 vCPUs (AMD EPYC, AMD EPYC 9755)."]}